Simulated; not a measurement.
{"formula": "HgP2", "space_group": "R3m", "property": "Seebeck coefficient against doping and temperature", "of": {"carriers": "electrons"}, "method": {"name": "Boltzmann equation at a constant relaxation time, on HSE06's bands with spin–orbit coupling, as our own script fitted them to its levels and r²SCAN's", "program": "The DFT code and BoltzTraP2 26.3.1", "known_error": "In our tests on 16 doped crystals with gaps under 1 eV in r²SCAN, it missed 66 measured coefficients by 20 μV/K in the median, and nine in ten by under 70."}, "notes": ["BoltzTraP2 interpolated the bands from 587 k-points that symmetry leaves distinct, and misses further points near the edges by about 1 meV.", "Each mass is that of one parabolic band with as many electrons and the same conductivity or Seebeck coefficient. Those are of the electrons alone, and count the undoped crystal's own among them.", "The values without an axis are for grains of all orientations side by side.", "While one sign of carrier conducts, the coefficient depends on how the relaxation time changes with energy, and not on its length. The second set of values has scattering in proportion to the density of states, which in doped crystals missed measurements by more, nearly always falling short, and sometimes had the wrong sign.", "Doping only moves the Fermi level in the static crystal's bands, which is crude at 10²¹ per cm³. Phonon drag and polarons are left out, and whether the crystal can be so doped or so heated isn't calculated.", "The remaining notes are on the crystal's structure and ground state.", "Without spin–orbit coupling, a narrow gap in r²SCAN+rVV10 of a compound of Sb, Te, Hg or Tl can be too wide as well as too narrow."], "caution": "The crystal's structure or ground state is in some doubt; see the notes after the results.", "values": {"net_doping_per_cm3": [1e+18, 1e+19, 1e+20, 1e+21], "seebeck_coefficient_microvolt_per_K": {"300 K": [-386, -209, -112, -31], "600 K": [-520, -351, -189, -62], "900 K": [-258, -374, -242, -91]}, "seebeck_coefficient_with_scattering_by_density_of_states_microvolt_per_K": {"300 K": [-306, -122, -19, -14], "600 K": [-410, -224, -76, -28], "900 K": [-337, -287, -132, -40]}, "seebeck_coefficient_by_axis_microvolt_per_K": {"a": {"300 K": [-386, -209, -111, -30], "600 K": [-517, -350, -188, -61], "900 K": [-239, -369, -241, -90]}, "c": {"300 K": [-386, -210, -118, -33], "600 K": [-540, -359, -197, -66], "900 K": [-411, -410, -250, -95]}}, "conductivity_over_relaxation_time_1e18_per_ohm_m_s": {"300 K": [0.24, 2.4, 21, 140], "600 K": [0.22, 2.0, 19, 130], "900 K": [0.97, 2.1, 17, 130]}, "conductivity_over_relaxation_time_by_axis_1e18_per_ohm_m_s": {"a": {"300 K": [0.32, 3.1, 27, 180], "600 K": [0.29, 2.7, 24, 170], "900 K": [1.3, 2.7, 22, 160]}, "c": {"300 K": [0.089, 0.87, 7.8, 59], "600 K": [0.083, 0.77, 7.3, 57], "900 K": [0.33, 0.79, 6.7, 54]}}, "undoped_seebeck_coefficient_microvolt_per_K": {"600 K": -356, "900 K": -216}, "undoped_seebeck_coefficient_with_scattering_by_density_of_states_microvolt_per_K": {"600 K": -515, "900 K": -338}, "undoped_seebeck_coefficient_by_axis_microvolt_per_K": {"a": {"600 K": -331, "900 K": -194}, "c": {"600 K": -567, "900 K": -397}}, "undoped_conductivity_over_relaxation_time_1e18_per_ohm_m_s": {"600 K": 0.061, "900 K": 0.9}, "undoped_conductivity_over_relaxation_time_by_axis_1e18_per_ohm_m_s": {"a": {"600 K": 0.082, "900 K": 1.2}, "c": {"600 K": 0.02, "900 K": 0.3}}, "undoped_carriers_of_each_sign_per_cm3": {"600 K": 2.4e+17, "900 K": 3.8e+18}, "fermi_level_above_the_conduction_band_bottom_eV": {"300 K": [-0.05, 0.02, 0.14, 0.36], "600 K": [-0.17, -0.05, 0.1, 0.35], "900 K": [-0.21, -0.14, 0.05, 0.33]}, "conductivity_mass_in_electron_masses": {"300 K": [0.12, 0.12, 0.14, 0.2], "600 K": [0.14, 0.14, 0.15, 0.21], "900 K": [0.16, 0.16, 0.17, 0.22]}, "seebeck_mass_in_electron_masses": {"300 K": [0.43, 0.48, 0.89, 1.0], "600 K": [0.74, 0.77, 0.94, 1.0], "900 K": [0.92, 0.93, 0.99, 1.1]}, "highest_power_factor_over_relaxation_time_1e10_W_per_m_K2_s": {"300 K": 28, "600 K": 78, "900 K": 130}, "doping_at_that_power_factor_per_cm3": {"300 K": 2e+20, "600 K": 3e+20, "900 K": 4e+20}, "seebeck_coefficient_at_that_power_factor_microvolt_per_K": {"300 K": -87, "600 K": -130, "900 K": -149}, "with_a_coefficient_of_at_least_100_microvolt_per_K": {"highest_power_factor_over_relaxation_time_1e10_W_per_m_K2_s": {"300 K": 28}, "doping_at_that_power_factor_per_cm3": {"300 K": 1e+20}, "seebeck_coefficient_at_that_power_factor_microvolt_per_K": {"300 K": -101}}, "gap_of_these_bands_eV": 0.66}, "structure": {"cell": {"a": 3.263, "c": 22.164}, "sites": [["Hg", "3a", 0, 0, 0], ["P", "3a", 0, 0, 0.1975], ["P", "3a", 0, 0, 0.4753]], "relaxed_in": "r²SCAN+rVV10", "starting_structure": "a calculated one from the Alexandria database"}, "ground_state": {"method": "r²SCAN+rVV10", "program": "dft", "energy_above_hull_meV_per_atom": 41, "magnetic_order": "none"}, "notes_on_the_results": {"notes": ["The bands are r²SCAN's, corrected by a fit to HSE06's own levels at 62 k-points. Near the edges the fit misses a point that is left out of it by about 4 meV, on average.", "The bands have a gap of 0.66 eV, against a gap of 0.67 eV in r²SCAN with spin–orbit coupling.", "Within 0.3 eV of their bottom, the conduction bands have minima at the zone-boundary point k = (0, 0.5, 1) (3 valleys), at the zone-boundary point k = (0.5, 0, 0.5) (3 valleys, 0.09 eV higher) and at a point near k = (0.35, 0, 1.21) (6 valleys, 0.13 eV higher). Here k is in the reciprocal axes of the conventional cell. Valleys with a barrier of under 15 meV between them count as one.", "The undoped crystal's own electrons and holes change the coefficient by 10 μV/K or more up to 10¹⁸ per cm³ at 600 K and up to 10¹⁹ at 900 K, and the second set's often at heavier doping and lower temperature too. Those values hang on the gap, and on giving electrons and holes the same relaxation time.", "The undoped values hang on the gap, and the coefficient above all on the assumption that electrons and holes have the same relaxation time. At 300 K the gap is too wide for the sums to give them.", "The highest power factor is sought among the dopings of 10¹⁷ to 10²¹ per cm³ that give the coefficient the carriers' own sign, and leave the Fermi level within 0.5 eV of the gap. At 300 K its coefficient is under 100 μV/K in size, so the carriers' own conduction of heat would leave a poor thermoelectric.", "The remaining notes are on the crystal's structure and ground state.", "Another structure of this formula, one built by analogy with a form of CdP₂, in space group Pna2_1, lies 37 meV per atom below the crystal."]}, "run_times": {"this_property": ["r²SCAN single point, 2 runs (3 atoms): 5 s (144 k-points) and 8 s (722 k-points) on 4 vCPUs (AMD EPYC).", "r²SCAN single point with band energies, 2 runs (3 atoms, 432 k-points): 6 s (bands at 63 k-points) and 11 s (bands at 210 k-points) on 4 vCPUs (AMD EPYC).", "r²SCAN+SOC single point with band energies, 4 runs (3 atoms, 338 k-points): from 7 s (bands at 14 k-points) to 14 s (bands at 80 k-points) on 4 vCPUs (AMD EPYC), summing to 39 s.", "r²SCAN+SOC single point with band energies, 2 runs (3 atoms, 338 k-points): 10 s (bands at 262 k-points) and 12 s (bands at 298 k-points) on 16 vCPUs (AMD EPYC).", "Gaussian-process model of a hybrid's correction to the bands, 3 runs: 1 to 2 s each on 4 vCPUs (AMD EPYC), summing to 5 s.", "HSE06+SOC single point with band energies, 2 runs (3 atoms, 100 k-points, light settings): 32 s (bands at 20 k-points) and 42 s (bands at 28 k-points) on 16 vCPUs (AMD EPYC).", "BoltzTraP2, band interpolation and Boltzmann transport (3 atoms, 6 bands, 587 irreducible k-points): 46 s on 4 vCPUs (AMD EPYC).", "BoltzTraP2, band interpolation and search for valleys (3 atoms, 6 bands, 587 irreducible k-points): 39 s on 4 vCPUs (AMD EPYC).", "Together these used 36 vCPU-minutes."]}}